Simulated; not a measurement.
{"formula": "Sr2GeS8O28", "space_group": "P2_1/c", "property": "electric field gradients and quadrupole couplings", "method": {"name": "r²SCAN", "program": "dft", "known_error": "In our tests on 74 crystals, 83 quadrupole couplings of various elements lay typically 10% from the measured ones, and within 25% four times in five, though small ones can be far off."}, "notes": ["The gradients are for atoms at rest. Vzz is the tensor's principal value of largest size. A coupling is the size of eQVzz/h, for the isotope's tabulated quadrupole moment Q (Stone, IAEA, INDC(NDS)-0833, 2021). A site's number counts its element's sites in the structure's order.", "The remaining notes are on the crystal's structure and ground state.", "The gap in r²SCAN is typically 20 to 30% too narrow, by our tests."], "caution": "Some of these results are doubtful; see the notes after them.", "values": {"sites": {"Sr": {"Vzz_1e21_V_per_m2": 3.43, "asymmetry": 0.82, "isotope": "87Sr", "quadrupole_coupling_size_MHz": 25.3, "highest_NQR_line_MHz": 3.97}, "Ge": {"Vzz_1e21_V_per_m2": 3.58, "asymmetry": 0.7, "isotope": "73Ge", "quadrupole_coupling_size_MHz": 17.0, "highest_NQR_line_MHz": 2.71}, "S1": {"Vzz_1e21_V_per_m2": -7.81, "asymmetry": 0.97, "isotope": "33S", "quadrupole_coupling_size_MHz": 13.1, "highest_NQR_line_MHz": 7.5}, "S2": {"Vzz_1e21_V_per_m2": 9.6, "asymmetry": 0.02, "isotope": "33S", "quadrupole_coupling_size_MHz": 16.1, "highest_NQR_line_MHz": 8.06}, "S3": {"Vzz_1e21_V_per_m2": -6.06, "asymmetry": 0.53, "isotope": "33S", "quadrupole_coupling_size_MHz": 10.2, "highest_NQR_line_MHz": 5.31}, "S4": {"Vzz_1e21_V_per_m2": 7.39, "asymmetry": 1.0, "isotope": "33S", "quadrupole_coupling_size_MHz": 12.4, "highest_NQR_line_MHz": 7.16}, "O1": {"Vzz_1e21_V_per_m2": 12.5, "asymmetry": 0.21, "Vzz_axis": "towards a neighbouring S", "isotope": "17O", "quadrupole_coupling_size_MHz": 7.72, "highest_NQR_line_MHz": 2.3}, "O2": {"Vzz_1e21_V_per_m2": 13.1, "asymmetry": 0.32, "Vzz_axis": "towards a neighbouring S", "isotope": "17O", "quadrupole_coupling_size_MHz": 8.11, "highest_NQR_line_MHz": 2.38}, "O3": {"Vzz_1e21_V_per_m2": 16.8, "asymmetry": 0.81, "Vzz_axis": "at 28° to its shortest bond (to S)", "isotope": "17O", "quadrupole_coupling_size_MHz": 10.4, "highest_NQR_line_MHz": 2.84}, "O4": {"Vzz_1e21_V_per_m2": 15.8, "asymmetry": 0.57, "Vzz_axis": "at 15° to its shortest bond (to S)", "isotope": "17O", "quadrupole_coupling_size_MHz": 9.76, "highest_NQR_line_MHz": 2.77}, "O5": {"Vzz_1e21_V_per_m2": 15.9, "asymmetry": 0.55, "Vzz_axis": "at 12° to its shortest bond (to S)", "isotope": "17O", "quadrupole_coupling_size_MHz": 9.81, "highest_NQR_line_MHz": 2.8}, "O6": {"Vzz_1e21_V_per_m2": 16.6, "asymmetry": 0.77, "Vzz_axis": "at 23° to its shortest bond (to S)", "isotope": "17O", "quadrupole_coupling_size_MHz": 10.3, "highest_NQR_line_MHz": 2.83}, "O7": {"Vzz_1e21_V_per_m2": 12.9, "asymmetry": 0.19, "Vzz_axis": "towards a neighbouring S", "isotope": "17O", "quadrupole_coupling_size_MHz": 8.0, "highest_NQR_line_MHz": 2.38}, "O8": {"Vzz_1e21_V_per_m2": 16.0, "asymmetry": 0.51, "Vzz_axis": "at 12° to its shortest bond (to S)", "isotope": "17O", "quadrupole_coupling_size_MHz": 9.9, "highest_NQR_line_MHz": 2.84}, "O9": {"Vzz_1e21_V_per_m2": 13.0, "asymmetry": 0.32, "Vzz_axis": "towards a neighbouring S", "isotope": "17O", "quadrupole_coupling_size_MHz": 8.04, "highest_NQR_line_MHz": 2.37}, "O10": {"Vzz_1e21_V_per_m2": 13.0, "asymmetry": 0.35, "Vzz_axis": "towards a neighbouring S", "isotope": "17O", "quadrupole_coupling_size_MHz": 8.04, "highest_NQR_line_MHz": 2.36}, "O11": {"Vzz_1e21_V_per_m2": 12.5, "asymmetry": 0.23, "Vzz_axis": "towards a neighbouring S", "isotope": "17O", "quadrupole_coupling_size_MHz": 7.75, "highest_NQR_line_MHz": 2.3}, "O12": {"Vzz_1e21_V_per_m2": 12.6, "asymmetry": 0.28, "Vzz_axis": "towards a neighbouring S", "isotope": "17O", "quadrupole_coupling_size_MHz": 7.79, "highest_NQR_line_MHz": 2.3}, "O13": {"Vzz_1e21_V_per_m2": 12.6, "asymmetry": 0.22, "Vzz_axis": "towards a neighbouring S", "isotope": "17O", "quadrupole_coupling_size_MHz": 7.8, "highest_NQR_line_MHz": 2.32}, "O14": {"Vzz_1e21_V_per_m2": 12.6, "asymmetry": 0.09, "Vzz_axis": "towards a neighbouring S", "isotope": "17O", "quadrupole_coupling_size_MHz": 7.82, "highest_NQR_line_MHz": 2.34}}}, "structure": {"cell": {"a": 7.005, "b": 13.101, "c": 13.39, "beta": 114.04}, "sites": [["Sr", "4e", 0.3555, 0.1359, 0.6589], ["Ge", "2a", 0, 0, 0], ["S", "4e", 0.1246, 0.7201, 0.5883], ["S", "4e", 0.1853, 0.5284, 0.895], ["S", "4e", 0.2654, 0.0833, 0.2291], ["S", "4e", 0.2801, 0.1505, 0.9397], ["O", "4e", 0.0354, 0.6972, 0.0147], ["O", "4e", 0.0368, 0.0431, 0.6578], ["O", "4e", 0.0439, 0.1865, 0.8614], ["O", "4e", 0.081, 0.0223, 0.1492], ["O", "4e", 0.1419, 0.6258, 0.5276], ["O", "4e", 0.2188, 0.0826, 0.3336], ["O", "4e", 0.2489, 0.1885, 0.1977], ["O", "4e", 0.2457, 0.0604, 0.0013], ["O", "4e", 0.2661, 0.0063, 0.5062], ["O", "4e", 0.3079, 0.6037, 0.8695], ["O", "4e", 0.311, 0.7364, 0.6838], ["O", "4e", 0.3631, 0.1196, 0.8637], ["O", "4e", 0.3821, 0.2313, 0.0139], ["O", "4e", 0.4583, 0.0323, 0.2492]], "relaxed_in": "r²SCAN", "starting_structure": "a calculated one from the Materials Project"}, "ground_state": {"method": "r²SCAN", "program": "dft", "energy_above_hull_meV_per_atom": 0, "magnetic_order": "none"}, "notes_on_the_results": {"notes": ["By Löwdin's projections, O3's p orbital along the axis of Vzz holds 1.36 electrons, and the two across it 1.77 each on average; O6's p orbital along the axis of Vzz holds 1.36 electrons, and the two across it 1.77 each on average; O8's p orbital along the axis of Vzz holds 1.41 electrons, and the two across it 1.80 each on average. These counts move charge from anions to cations, so they compare only between sites with like neighbours, and to about 0.03 electron. In our tests such counts followed large changes of a gradient, but not always those of about 10%.", "Where the asymmetry is near 1, Vzz's sign and axis say little."]}, "run_times": {"this_property": ["r²SCAN single point with electric field gradients (78 atoms, 45 k-points): 51 s on 16 vCPUs (AMD EPYC).", "r²SCAN single point (78 atoms, 45 k-points): 72 s on 16 vCPUs (AMD EPYC).", "Together these used 33 vCPU-minutes."]}}